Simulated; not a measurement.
{"material": "amorphous Hf₄₆La₃₉Zr₁₅ oxide", "family": "amorphous high-κ oxides", "design": {"base": "Hf", "second": "Zr", "second_percent": 15, "third": "La", "third_percent": 39, "fourth": null, "fourth_percent": 0, "nitrogen": 0}, "nominal_atomic_percent": {"Hf": 16.4, "La": 13.9, "O": 64.35, "Zr": 5.35}, "method": "One cell of this glass, which learned potentials quenched from the melt and DFT then relaxed. One cell's values scatter about the glass's. Springs kept the hot anions from pairing. So fast a quench leaves more disorder than a real glass has, and the composition may really crystallise or unmix. VASP then calculated the cells in r²SCAN+rVV10 at one k-point, without spin. A cell counts as relaxed if no force is over 0.15 eV/Å. A learned potential proposes how the ions follow a strain or a field, and directions in which it slides are pinned. That can leave one cell's modulus a fifth too high. The moduli are Voigt's averages, an upper bound. Neighbours are counted within 1.32 times the cation's usual distance to its three nearest anions, and their means are over the cations. The mean bond length averages each kind of bond's median. The formation energy is from the elements' crystals and molecules, whose runs had their own cutoff and k-meshes, with no correction. The electrons' responses are plain r²SCAN's. The spectrum is of independent electrons on a finer mesh, with the empty bands raised by HSE06's shift. Tauc's line is fitted where α is 30,000 to 200,000 per cm, and no gap is given where it ends well below the cells' lowest transitions. The index is at 633 nm, from ε∞ in a finite field, with that spectrum's dispersion.", "check_against_measurements": {"summary": "Against measurements on dense films and bulk glasses of oxides and oxynitrides, this method's mean error, and its root-mean-square error in a change, were: density 1% low and 5% (45 cases); Young's modulus 18% low and 21% (29 cases); index 1% high and 3% (34 cases); dielectric constant κ 3% low and 37% (76 cases); Tauc gap 13% low and 23% (31 cases, and 1 with no value). Over amorphous materials of all sorts, they were 1% high and 2% for 50 bond lengths, and 1% high and 13% for 53 coordination numbers. No formation energy or thermal conductivity was compared.", "properties": {"density": {"bar": "met", "least_change_taken_as_resolved": "12%"}, "Young's modulus": {"bar": "missed, with an error in a change of 21% (23% among films), against a bar of 11% and 64% for predicting no change", "least_change_taken_as_resolved": "26%"}, "refractive index": {"bar": "missed, with an error in a change of 4.1% among films, against a bar of 3.5% and 19% for predicting no change", "least_change_taken_as_resolved": "7%"}, "dielectric constant κ": {"bar": "missed, with an error in a change of 37% (45% among films), against a bar of 15% and 90% for predicting no change", "least_change_taken_as_resolved": "57%"}, "Tauc gap": {"bar": "missed, with an error in a change of 23%, against a bar of 9% and 39% for predicting no change", "least_change_taken_as_resolved": "26%"}, "mean bond length": {"bar": "missed, with an error in a change of 2.7% among films, against a bar of 2% and 22% for predicting no change", "least_change_taken_as_resolved": "4%"}, "mean coordination number": {"bar": "missed, with an error in a change of 13% (15% among films), against a bar of 10% and 69% for predicting no change", "least_change_taken_as_resolved": "17%"}}}, "known_limit": "In the comparison with measurements, five of nine films with much La or Zr had a calculated κ of 1.6 to 1.8 times the measured one, though two of LaLuO₃ had a third too little. So a rise in κ that comes from adding either may not be real.", "atoms_in_the_cell": {"Hf": 16, "La": 14, "O": 63, "Zr": 5}, "density_g_per_cm3": 7.361, "youngs_modulus_gpa": 96.661, "mean_coordination": 6.429, "mean_bond_length_angstrom": 2.275, "formation_energy_ev_per_atom": -3.756, "static_dielectric_constant": 24.234, "refractive_index": 2.064, "tauc_gap_ev": 5.472, "bulk_modulus_gpa": 99.873, "shear_modulus_gpa": 36.103, "electronic_dielectric_constant": 4.137, "hse06_gap_between_levels_at_gamma_ev": 5.428, "failures": [], "structure_from_the_learned_potential": {"cubic_cell_side_angstrom": 11.243, "positions_angstrom": {"Hf": [[8.62, 6.612, 1.702], [2.475, 3.577, 2.458], [6.806, 8.004, 8.001], [5.543, 10.663, 10.92], [8.037, 10.954, 8.168], [10.289, 7.936, 4.375], [9.182, 9.392, 10.893], [7.002, 8.219, 4.058], [6.067, 5.109, 3.295], [7.425, 2.713, 5.775], [3.613, 8.896, 8.617], [3.905, 3.748, 5.95], [8.269, 5.774, 6.072], [0.662, 6.007, 1.622], [2.519, 0.871, 11.231], [8.241, 1.905, 10.351]], "La": [[1.537, 8.704, 11.161], [9.833, 5.274, 9.882], [5.473, 2.818, 0.762], [10.613, 8.314, 7.813], [3.625, 9.428, 2.793], [5.446, 11.199, 5.546], [7.651, 11.184, 2.347], [11.211, 1.004, 8.968], [2.321, 5.012, 9.774], [9.928, 0.2, 5.336], [9.869, 3.31, 3.142], [0.472, 4.488, 6.111], [3.682, 1.379, 8.217], [5.254, 7.032, 0.028]], "O": [[3.2, 2.861, 4.246], [9.254, 0.161, 9.926], [0.464, 6.42, 10.84], [7.54, 0.957, 4.708], [6.758, 0.64, 9.446], [5.581, 0.459, 1.435], [5.408, 2.272, 6.222], [5.898, 9.853, 3.774], [0.205, 8.945, 5.566], [9.852, 2.902, 9.725], [10.142, 10.016, 1.322], [4.625, 4.81, 10.527], [7.103, 4.41, 7.119], [2.803, 5.518, 5.914], [1.986, 7.517, 1.865], [3.247, 2.215, 1.229], [2.034, 2.07, 9.566], [0.481, 0.899, 0.082], [2.899, 10.419, 9.913], [10.476, 7.282, 2.533], [0.307, 5.115, 8.31], [9.922, 5.01, 1.302], [1.95, 4.634, 0.816], [8.657, 6.703, 7.815], [8.795, 9.176, 4.625], [6.803, 7.3, 5.987], [9.943, 10.55, 7.457], [8.308, 9.028, 8.958], [3.216, 11.182, 4.681], [3.177, 7.36, 9.951], [2.221, 2.748, 6.555], [6.415, 6.457, 9.3], [5.539, 9.057, 9.431], [4.582, 9.14, 0.719], [7.911, 2.016, 1.003], [0.841, 4.739, 3.28], [0.69, 10.956, 3.992], [7.166, 3.532, 3.804], [7.704, 8.342, 2.225], [9.125, 3.99, 5.519], [5.269, 5.058, 5.194], [3.143, 8.405, 4.914], [11.101, 2.331, 5.145], [4.681, 7.606, 7.379], [7.39, 10.147, 0.217], [8.073, 6.292, 3.92], [1.196, 0.337, 6.628], [4.472, 4.368, 2.392], [4.154, 3.938, 8.018], [1.801, 8.696, 7.692], [6.868, 5.604, 1.454], [10.95, 9.248, 9.87], [9.739, 1.042, 2.922], [6.95, 3.421, 10.005], [6.813, 9.89, 6.979], [10.231, 6.489, 5.695], [2.092, 10.639, 1.439], [5.283, 7.123, 3.629], [4.459, 1.181, 10.399], [8.914, 7.355, 11.131], [3.804, 10.415, 7.204], [8.355, 1.484, 7.151], [1.073, 2.071, 2.768]], "Zr": [[1.707, 1.476, 4.799], [5.882, 4.589, 8.858], [4.262, 6.886, 5.56], [0.161, 0.214, 2.041], [2.04, 9.868, 5.977]]}}, "structure_relaxed_by_dft": {"cubic_cell_side_angstrom": 11.222, "positions_angstrom": {"Hf": [[8.57, 6.538, 1.7], [2.456, 3.579, 2.447], [6.827, 7.981, 7.979], [5.523, 10.661, 10.887], [8.041, 10.922, 8.181], [10.358, 8.015, 4.322], [9.168, 9.336, 10.886], [6.988, 8.189, 4.022], [6.023, 5.113, 3.299], [7.4, 2.722, 5.764], [3.656, 8.869, 8.617], [3.888, 3.759, 5.93], [8.243, 5.771, 6.024], [0.62, 5.979, 1.602], [2.547, 0.883, 11.22], [8.236, 1.896, 10.358]], "La": [[1.55, 8.695, 11.148], [9.779, 5.264, 9.821], [5.478, 2.865, 0.781], [10.633, 8.251, 7.812], [3.633, 9.42, 2.802], [5.472, 11.181, 5.549], [7.636, 11.136, 2.344], [11.193, 1.008, 8.95], [2.309, 5.027, 9.745], [9.882, 0.201, 5.351], [9.816, 3.255, 3.102], [0.464, 4.522, 6.032], [3.636, 1.391, 8.19], [5.312, 7.032, 0.036]], "O": [[3.178, 2.871, 4.236], [9.241, 0.145, 9.938], [0.448, 6.428, 10.812], [7.559, 0.965, 4.689], [6.751, 0.637, 9.454], [5.556, 0.46, 1.416], [5.385, 2.272, 6.206], [5.903, 9.841, 3.771], [0.222, 8.962, 5.628], [9.836, 2.888, 9.699], [10.164, 9.917, 1.342], [4.623, 4.797, 10.508], [7.097, 4.403, 7.098], [2.777, 5.527, 5.88], [1.896, 7.52, 1.895], [3.261, 2.211, 1.254], [2.013, 2.083, 9.572], [0.498, 0.847, 0.09], [3.017, 10.407, 9.939], [10.397, 7.214, 2.524], [0.273, 5.199, 8.234], [9.882, 4.961, 1.279], [1.907, 4.606, 0.79], [8.657, 6.671, 7.783], [8.799, 9.17, 4.523], [6.811, 7.31, 5.956], [9.932, 10.517, 7.465], [8.32, 8.988, 8.953], [3.221, 11.201, 4.714], [3.198, 7.339, 9.954], [2.188, 2.783, 6.531], [6.44, 6.427, 9.273], [5.577, 9.028, 9.428], [4.594, 9.107, 0.74], [7.917, 2.031, 1.035], [0.824, 4.731, 3.283], [0.704, 10.895, 4.008], [7.063, 3.498, 3.803], [7.631, 8.279, 2.164], [9.092, 3.993, 5.446], [5.263, 5.081, 5.214], [3.104, 8.414, 4.917], [11.058, 2.318, 5.141], [4.7, 7.575, 7.376], [7.38, 10.121, 0.204], [7.942, 6.219, 3.864], [1.23, 0.374, 6.68], [4.404, 4.405, 2.388], [4.132, 3.938, 7.991], [1.825, 8.687, 7.73], [6.819, 5.519, 1.429], [10.941, 9.216, 9.867], [9.725, 0.985, 2.903], [6.975, 3.429, 9.992], [6.822, 9.866, 6.976], [10.167, 6.543, 5.593], [2.127, 10.63, 1.447], [5.235, 7.132, 3.612], [4.464, 1.25, 10.365], [8.857, 7.299, 11.103], [3.839, 10.391, 7.213], [8.321, 1.459, 7.136], [1.058, 2.047, 2.764]], "Zr": [[1.701, 1.488, 4.794], [5.87, 4.572, 8.849], [4.235, 6.894, 5.546], [0.18, 0.175, 2.046], [2.055, 9.878, 6.012]]}}, "run_times": ["melt and quench on the learned potential PET-MAD-S 1.6 (with VASP's single points, to correct its pressure), 6 runs (98 to 101 atoms): 7,805 to 9,908 s each on 4 vCPUs (AMD EPYC).", "r²SCAN+rVV10 relaxation in VASP, 6 runs (98 to 101 atoms): 660 to 3,891 s each on 16 vCPUs (AMD EPYC).", "r²SCAN response to a field in VASP, 4 runs (98 to 101 atoms): 1,568 to 4,374 s each on 16 vCPUs (AMD EPYC, Intel Xeon).", "r²SCAN+rVV10 force constants in VASP, 4 runs (98 to 101 atoms): 1,112 to 2,209 s each on 16 vCPUs (AMD EPYC, Intel Xeon).", "r²SCAN+rVV10 elastic constants in VASP, 6 runs (98 to 101 atoms): 1,447 to 4,854 s each on 16 vCPUs (AMD EPYC, Intel Xeon).", "HSE06 levels in VASP, 4 runs (98 to 101 atoms): 325 to 510 s each on 16 vCPUs (AMD EPYC, Intel Xeon).", "r²SCAN optical spectrum in VASP, 4 runs (98 to 101 atoms): 1,186 to 1,533 s each on 16 vCPUs (AMD EPYC, Intel Xeon)."]}